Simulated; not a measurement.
{"material": "amorphous Ga₀.₈Sc₀.₂O₁.₅ on 4H-SiC", "family": "amorphous insulators on GaN and silicon carbide", "design": {"channel": "4H-SiC", "host": "Ga", "guest": "Sc", "share": 0.2, "nitrogen": 0}, "what": "one periodic stack of amorphous Ga₀.₈Sc₀.₂O₁.₅ and 4H-SiC(0001), with two interfaces", "formula": "Ga35Sc9C120H24O78Si120", "method": "Quenched from the melt with the learned potential PET-MAD, and partly relaxed in r²SCAN with the channel's inner planes held. The barriers use this stack's line-up, HSE06 edges for the channel, and dielectric-dependent PBE0 edges for the vibrating glass. The channel is two mirrored halves, whose backs are capped with hydrogen and face each other across a gap.", "check_against_measurements": {"summary": "Barriers for holes were compared with 18 photoemission values from three groups, mostly of simple oxides on GaN. A change of insulator within one group's values was 0.63 eV off, against 1.03 eV for predicting no change, but among the metal oxides alone it was hardly better than predicting no change. Barriers for electrons failed the same check (1.6 eV off, no better than no change), and oxynitrides, the interface's own dipole and the other properties are unchecked.", "properties": {"barrier for holes": {"bar": "missed, with an error in a change of 0.63 eV, where 0.5 was allowed and predicting no change gives 1.03", "least_change_taken_as_resolved": "0.65 eV"}}, "failed": {"barrier for electrons": "an error in a change of 1.63 eV, against a bar of 0.50 and 1.60 for predicting no change"}}, "known_limit": "Against 12 measured cases on GaN and SiC, ten of this method's conduction edges were within about 0.8 eV, as often high as low. MgO's was about 3 eV too low, and that of an oxide of Al and Ti 1.5 eV too high. So a change in the barrier for electrons between insulators was no better than predicting none.", "caveats": ["By our own rule, a cell is partly crystallised if its cations' strongest Bragg peak is over half a perfect crystal's. Glassy ones have 0.15 to 0.4 of it, and some lie between.", "The hybrid's gaps of these glasses can miss those of real films by about 2 eV either way. Silica's is 9.9 eV against a measured 8.9 (Afanas'ev and Stesmans, 2000), and MgO's barriers on GaN are 2.3 eV for holes and 0.1 for electrons, against a measured 1.2 and 2.8 (Supardan and colleagues, 2019)."], "quench_ps": 14.1, "partly_crystallised": false, "strongest_bragg_peak_of_the_cations": 0.144, "barriers_ev": {"electrons": -0.38, "holes": 2.39}, "r2scan_gap_at_one_k_point_ev": 1.558, "largest_force_left_ev_angstrom": 0.061, "structure_from_learned_potential": {"lattice_angstrom": [[9.228, 5.328, 0.0], [-9.228, 5.328, 0.0], [0.0, 0.0, 45.35]], "sites_fractional": [["Si", 0.0015, 0.4997, 0.6042], ["Si", 0.1623, 0.832, 0.6037], ["Si", 0.0013, 0.0027, 0.6028], ["Si", 0.1744, 0.3365, 0.6051], ["Si", 0.3327, 0.67, 0.6027], ["Si", 0.3372, 0.1621, 0.6071], ["Si", 0.5019, 0.5023, 0.6066], ["Si", 0.666, 0.8332, 0.6051], ["Si", 0.5035, 0.9987, 0.6038], ["Si", 0.6682, 0.3333, 0.605], ["Si", 0.831, 0.6648, 0.6047], ["Si", 0.8366, 0.1703, 0.6043], ["C", 0.1645, 0.6663, 0.5898], ["C", 0.3344, 0.9977, 0.591], ["C", 0.1728, 0.1682, 0.5912], ["C", 0.3372, 0.5031, 0.5911], ["C", 0.5016, 0.8336, 0.5896], ["C", 0.5002, 0.3334, 0.5923], ["C", 0.666, 0.6662, 0.5911], ["C", 0.8328, 0.0013, 0.5906], ["C", 0.6684, 0.1676, 0.5906], ["C", 0.8343, 0.4997, 0.5907], ["C", 0.9968, 0.8327, 0.59], ["C", 0.0051, 0.335, 0.5906], ["Si", 0.1659, 0.6664, 0.5485], ["Si", 0.3334, 0.9999, 0.5492], ["Si", 0.1685, 0.1673, 0.5493], ["Si", 0.3343, 0.5002, 0.5491], ["Si", 0.5005, 0.8335, 0.5485], ["Si", 0.4996, 0.3333, 0.5498], ["Si", 0.6662, 0.6663, 0.5493], ["Si", 0.8327, 0.0001, 0.5489], ["Si", 0.667, 0.1669, 0.5489], ["Si", 0.8333, 0.4999, 0.549], ["Si", 0.9991, 0.8329, 0.5487], ["Si", 0.0011, 0.3336, 0.549], ["C", 0.1667, 0.5, 0.535], ["C", 0.3333, 0.8333, 0.535], ["C", 0.1667, 1.0, 0.535], ["C", 0.3333, 0.3333, 0.535], ["C", 0.5, 0.6667, 0.535], ["C", 0.5, 0.1667, 0.535], ["C", 0.6667, 0.5, 0.535], ["C", 0.8333, 0.8333, 0.535], ["C", 0.6667, 1.0, 0.535], ["C", 0.8333, 0.3333, 0.535], ["C", 0.0, 0.6667, 0.535], ["C", 0.0, 0.1667, 0.535], ["Si", 0.1667, 0.5, 0.4932], ["Si", 0.3333, 0.8333, 0.4932], ["Si", 0.1667, 1.0, 0.4932], ["Si", 0.3333, 0.3333, 0.4932], ["Si", 0.5, 0.6667, 0.4932], ["Si", 0.5, 0.1667, 0.4932], ["Si", 0.6667, 0.5, 0.4932], ["Si", 0.8333, 0.8333, 0.4932], ["Si", 0.6667, 1.0, 0.4932], ["Si", 0.8333, 0.3333, 0.4932], ["Si", 0.0, 0.6667, 0.4932], ["Si", 0.0, 0.1667, 0.4932], ["C", 0.1667, 0.6667, 0.4793], ["C", 0.3333, 0.0, 0.4793], ["C", 0.1667, 0.1667, 0.4793], ["C", 0.3333, 0.5, 0.4793], ["C", 0.5, 0.8333, 0.4793], ["C", 0.5, 0.3333, 0.4793], ["C", 0.6667, 0.6667, 0.4793], ["C", 0.8333, 0.0, 0.4793], ["C", 0.6667, 0.1667, 0.4793], ["C", 0.8333, 0.5, 0.4793], ["C", 0.0, 0.8333, 0.4793], ["C", 0.0, 0.3333, 0.4793], ["Si", 0.1667, 0.6667, 0.4377], ["Si", 0.3333, 0.0, 0.4377], ["Si", 0.1667, 0.1667, 0.4377], ["Si", 0.3333, 0.5, 0.4377], ["Si", 0.5, 0.8333, 0.4377], ["Si", 0.5, 0.3333, 0.4377], ["Si", 0.6667, 0.6667, 0.4377], ["Si", 0.8333, 0.0, 0.4377], ["Si", 0.6667, 0.1667, 0.4377], ["Si", 0.8333, 0.5, 0.4377], ["Si", 0.0, 0.8333, 0.4377], ["Si", 0.0, 0.3333, 0.4377], ["C", 1.0, 0.5, 0.424], ["C", 0.1667, 0.8333, 0.424], ["C", 0.0, 0.0, 0.424], ["C", 0.1667, 0.3333, 0.424], ["C", 0.3333, 0.6667, 0.424], ["C", 0.3333, 0.1667, 0.424], ["C", 0.5, 0.5, 0.424], ["C", 0.6667, 0.8333, 0.424], ["C", 0.5, 1.0, 0.424], ["C", 0.6667, 0.3333, 0.424], ["C", 0.8333, 0.6667, 0.424], ["C", 0.8333, 0.1667, 0.424], ["Si", 1.0, 0.5, 0.3822], ["Si", 0.1667, 0.8333, 0.3822], ["Si", 0.0, 0.0, 0.3822], ["Si", 0.1667, 0.3333, 0.3822], ["Si", 0.3333, 0.6667, 0.3822], ["Si", 0.3333, 0.1667, 0.3822], ["Si", 0.5, 0.5, 0.3822], ["Si", 0.6667, 0.8333, 0.3822], ["Si", 0.5, 1.0, 0.3822], ["Si", 0.6667, 0.3333, 0.3822], ["Si", 0.8333, 0.6667, 0.3822], ["Si", 0.8333, 0.1667, 0.3822], ["C", 0.1667, 0.6667, 0.3683], ["C", 0.3333, 0.0, 0.3683], ["C", 0.1667, 0.1667, 0.3683], ["C", 0.3333, 0.5, 0.3683], ["C", 0.5, 0.8333, 0.3683], ["C", 0.5, 0.3333, 0.3683], ["C", 0.6667, 0.6667, 0.3683], ["C", 0.8333, 0.0, 0.3683], ["C", 0.6667, 0.1667, 0.3683], ["C", 0.8333, 0.5, 0.3683], ["C", 0.0, 0.8333, 0.3683], ["C", 0.0, 0.3333, 0.3683], ["H", 0.1667, 0.6667, 0.3447], ["H", 0.3333, 0.0, 0.3447], ["H", 0.1667, 0.1667, 0.3447], ["H", 0.3333, 0.5, 0.3447], ["H", 0.5, 0.8333, 0.3447], ["H", 0.5, 0.3333, 0.3447], ["H", 0.6667, 0.6667, 0.3447], ["H", 0.8333, 0.0, 0.3447], ["H", 0.6667, 0.1667, 0.3447], ["H", 0.8333, 0.5, 0.3447], ["H", 0.0, 0.8333, 0.3447], ["H", 0.0, 0.3333, 0.3447], ["Si", 0.9924, 0.4988, 0.9987], ["Si", 0.1599, 0.8313, 0.9999], ["Si", 0.9989, 0.9998, 0.0004], ["Si", 0.1643, 0.3374, 0.9986], ["Si", 0.3296, 0.6659, 0.0006], ["Si", 0.3352, 0.1724, 0.9983], ["Si", 0.4981, 0.4997, 0.9985], ["Si", 0.6693, 0.8371, 0.999], ["Si", 0.4989, 0.0021, 0.0071], ["Si", 0.6634, 0.3383, 0.0004], ["Si", 0.8304, 0.668, 0.001], ["Si", 0.8361, 0.1669, 0.9991], ["C", 0.1629, 0.6661, 0.0133], ["C", 0.3298, 0.0003, 0.0129], ["C", 0.1666, 0.1697, 0.0125], ["C", 0.3326, 0.5019, 0.0134], ["C", 0.4986, 0.8337, 0.0133], ["C", 0.4979, 0.3348, 0.0145], ["C", 0.6635, 0.668, 0.0134], ["C", 0.8332, 0.0014, 0.0144], ["C", 0.6672, 0.1695, 0.013], ["C", 0.8307, 0.5015, 0.0144], ["C", 0.9985, 0.8338, 0.0146], ["C", 0.9978, 0.3355, 0.0134], ["Si", 0.1651, 0.6657, 0.0552], ["Si", 0.3321, 0.0002, 0.0559], ["Si", 0.1669, 0.168, 0.0547], ["Si", 0.3329, 0.4997, 0.0551], ["Si", 0.4999, 0.8327, 0.0561], ["Si", 0.4995, 0.3343, 0.0554], ["Si", 0.6661, 0.6667, 0.0551], ["Si", 0.8339, 0.0003, 0.0555], ["Si", 0.6675, 0.1678, 0.0559], ["Si", 0.833, 0.5005, 0.0556], ["Si", 0.9995, 0.833, 0.0558], ["Si", 0.0001, 0.3338, 0.055], ["C", 0.1667, 0.5, 0.0693], ["C", 0.3333, 0.8333, 0.0693], ["C", 0.1667, 1.0, 0.0693], ["C", 0.3333, 0.3333, 0.0693], ["C", 0.5, 0.6667, 0.0693], ["C", 0.5, 0.1667, 0.0693], ["C", 0.6667, 0.5, 0.0693], ["C", 0.8333, 0.8333, 0.0693], ["C", 0.6667, 1.0, 0.0693], ["C", 0.8333, 0.3333, 0.0693], ["C", 0.0, 0.6667, 0.0693], ["C", 0.0, 0.1667, 0.0693], ["Si", 0.1667, 0.5, 0.111], ["Si", 0.3333, 0.8333, 0.111], ["Si", 0.1667, 1.0, 0.111], ["Si", 0.3333, 0.3333, 0.111], ["Si", 0.5, 0.6667, 0.111], ["Si", 0.5, 0.1667, 0.111], ["Si", 0.6667, 0.5, 0.111], ["Si", 0.8333, 0.8333, 0.111], ["Si", 0.6667, 1.0, 0.111], ["Si", 0.8333, 0.3333, 0.111], ["Si", 0.0, 0.6667, 0.111], ["Si", 0.0, 0.1667, 0.111], ["C", 0.1667, 0.6667, 0.1249], ["C", 0.3333, 0.0, 0.1249], ["C", 0.1667, 0.1667, 0.1249], ["C", 0.3333, 0.5, 0.1249], ["C", 0.5, 0.8333, 0.1249], ["C", 0.5, 0.3333, 0.1249], ["C", 0.6667, 0.6667, 0.1249], ["C", 0.8333, 0.0, 0.1249], ["C", 0.6667, 0.1667, 0.1249], ["C", 0.8333, 0.5, 0.1249], ["C", 0.0, 0.8333, 0.1249], ["C", 0.0, 0.3333, 0.1249], ["Si", 0.1667, 0.6667, 0.1666], ["Si", 0.3333, 0.0, 0.1666], ["Si", 0.1667, 0.1667, 0.1666], ["Si", 0.3333, 0.5, 0.1666], ["Si", 0.5, 0.8333, 0.1666], ["Si", 0.5, 0.3333, 0.1666], ["Si", 0.6667, 0.6667, 0.1666], ["Si", 0.8333, 0.0, 0.1666], ["Si", 0.6667, 0.1667, 0.1666], ["Si", 0.8333, 0.5, 0.1666], ["Si", 0.0, 0.8333, 0.1666], ["Si", 0.0, 0.3333, 0.1666], ["C", 1.0, 0.5, 0.1803], ["C", 0.1667, 0.8333, 0.1803], ["C", 0.0, 0.0, 0.1803], ["C", 0.1667, 0.3333, 0.1803], ["C", 0.3333, 0.6667, 0.1803], ["C", 0.3333, 0.1667, 0.1803], ["C", 0.5, 0.5, 0.1803], ["C", 0.6667, 0.8333, 0.1803], ["C", 0.5, 1.0, 0.1803], ["C", 0.6667, 0.3333, 0.1803], ["C", 0.8333, 0.6667, 0.1803], ["C", 0.8333, 0.1667, 0.1803], ["Si", 1.0, 0.5, 0.2221], ["Si", 0.1667, 0.8333, 0.2221], ["Si", 0.0, 0.0, 0.2221], ["Si", 0.1667, 0.3333, 0.2221], ["Si", 0.3333, 0.6667, 0.2221], ["Si", 0.3333, 0.1667, 0.2221], ["Si", 0.5, 0.5, 0.2221], ["Si", 0.6667, 0.8333, 0.2221], ["Si", 0.5, 1.0, 0.2221], ["Si", 0.6667, 0.3333, 0.2221], ["Si", 0.8333, 0.6667, 0.2221], ["Si", 0.8333, 0.1667, 0.2221], ["C", 0.1667, 0.6667, 0.236], ["C", 0.3333, 0.0, 0.236], ["C", 0.1667, 0.1667, 0.236], ["C", 0.3333, 0.5, 0.236], ["C", 0.5, 0.8333, 0.236], ["C", 0.5, 0.3333, 0.236], ["C", 0.6667, 0.6667, 0.236], ["C", 0.8333, 0.0, 0.236], ["C", 0.6667, 0.1667, 0.236], ["C", 0.8333, 0.5, 0.236], ["C", 0.0, 0.8333, 0.236], ["C", 0.0, 0.3333, 0.236], ["H", 0.1667, 0.6667, 0.2596], ["H", 0.3333, 0.0, 0.2596], ["H", 0.1667, 0.1667, 0.2596], ["H", 0.3333, 0.5, 0.2596], ["H", 0.5, 0.8333, 0.2596], ["H", 0.5, 0.3333, 0.2596], ["H", 0.6667, 0.6667, 0.2596], ["H", 0.8333, 0.0, 0.2596], ["H", 0.6667, 0.1667, 0.2596], ["H", 0.8333, 0.5, 0.2596], ["H", 0.0, 0.8333, 0.2596], ["H", 0.0, 0.3333, 0.2596], ["Ga", 0.3475, 0.8718, 0.838], ["Ga", 0.4685, 0.6067, 0.8861], ["O", 0.564, 0.6632, 0.7418], ["O", 0.4109, 0.6428, 0.6884], ["Ga", 0.4361, 0.1818, 0.8624], ["Ga", 0.8367, 0.3576, 0.6629], ["O", 0.4615, 0.1432, 0.7626], ["O", 0.792, 0.3127, 0.7997], ["O", 0.4959, 0.0428, 0.8618], ["Ga", 0.0529, 0.3797, 0.7167], ["O", 0.5013, 0.7883, 0.8827], ["Ga", 0.8288, 0.5084, 0.9423], ["O", 0.6618, 0.6673, 0.8902], ["O", 0.8499, 0.2598, 0.8517], ["O", 0.688, 0.4319, 0.9128], ["O", 0.4228, 0.7532, 0.8251], ["O", 0.079, 0.1765, 0.8678], ["O", 0.326, 0.6707, 0.9639], ["Ga", 0.6781, 0.529, 0.6722], ["O", 0.3208, 0.4606, 0.9089], ["Ga", 0.9348, 0.1489, 0.8435], ["O", 0.9721, 0.5844, 0.8055], ["O", 0.988, 0.9838, 0.9647], ["O", 0.8792, 0.248, 0.6935], ["O", 0.4245, 0.8687, 0.7424], ["O", 0.893, 0.4201, 0.748], ["O", 0.7072, 0.8288, 0.791], ["O", 0.9252, 0.1407, 0.8019], ["O", 0.8073, 0.4762, 0.6892], ["Ga", 0.954, 0.8298, 0.9392], ["O", 0.0022, 0.0101, 0.6387], ["O", 0.8233, 0.6625, 0.641], ["O", 0.0035, 0.5, 0.641], ["O", 0.2784, 0.0647, 0.7108], ["O", 0.3755, 0.2476, 0.8927], ["Ga", 0.8102, 0.475, 0.778], ["O", 0.6661, 0.3513, 0.9648], ["O", 0.6161, 0.4515, 0.7808], ["O", 0.6218, 0.33, 0.8492], ["O", 0.1336, 0.4553, 0.834], ["Ga", 0.9638, 0.4536, 0.8334], ["O", 0.8825, 0.9212, 0.915], ["Sc", 0.0122, 0.1753, 0.665], ["Ga", 0.5226, 0.9576, 0.8985], ["O", 0.9561, 0.8573, 0.8096], ["O", 0.5602, 0.1599, 0.6983], ["Ga", 0.8028, 0.8733, 0.7142], ["O", 0.1318, 0.7676, 0.7475], ["O", 0.671, 0.8477, 0.9638], ["Sc", 0.9464, 0.6151, 0.7223], ["O", 0.769, 0.955, 0.8498], ["Sc", 0.9738, 0.8419, 0.6665], ["Ga", 0.6987, 0.1109, 0.71], ["Ga", 0.6777, 0.1989, 0.8321], ["O", 0.5125, 0.9927, 0.6403], ["O", 0.6978, 0.602, 0.8335], ["Ga", 0.451, 0.2354, 0.721], ["O", 0.3544, 0.3082, 0.744], ["O", 0.5063, 0.5082, 0.6435], ["O", 0.1412, 0.8234, 0.6394], ["O", 0.4161, 0.9595, 0.9286], ["Ga", 0.4956, 0.8108, 0.6614], ["O", 0.4928, 0.4875, 0.963], ["O", 0.718, 0.1098, 0.7504], ["Ga", 0.315, 0.1011, 0.7904], ["O", 0.8513, 0.1911, 0.6404], ["O", 0.9339, 0.5391, 0.8665], ["Ga", 0.26, 0.8825, 0.7197], ["Sc", 0.0734, 0.783, 0.7876], ["O", 0.8344, 0.6681, 0.9645], ["O", 0.219, 0.8211, 0.8673], ["O", 0.1855, 0.6292, 0.9163], ["O", 0.6762, 0.3347, 0.6411], ["O", 0.391, 0.4755, 0.8538], ["Ga", 0.483, 0.7527, 0.7232], ["Ga", 0.3156, 0.5507, 0.8224], ["O", 0.8591, 0.6649, 0.7641], ["Ga", 0.8856, 0.2506, 0.7709], ["Ga", 0.2529, 0.3137, 0.8781], ["Ga", 0.5358, 0.0222, 0.768], ["O", 0.3529, 0.1779, 0.9632], ["O", 0.1627, 0.3503, 0.9629], ["Ga", 0.3592, 0.443, 0.6757], ["O", 0.3639, 0.2028, 0.8258], ["O", 0.1884, 0.3388, 0.6414], ["Ga", 0.4214, 0.0601, 0.6671], ["O", 0.1496, 0.8295, 0.9636], ["O", 0.5012, 0.4011, 0.6934], ["Sc", 0.1651, 0.6786, 0.6671], ["O", 0.0787, 0.7788, 0.6933], ["O", 0.7117, 0.0173, 0.9076], ["O", 0.9787, 0.0141, 0.6935], ["O", 0.3269, 0.6845, 0.6385], ["Ga", 0.2719, 0.791, 0.9412], ["O", 0.9555, 0.69, 0.9143], ["O", 0.047, 0.277, 0.7491], ["Ga", 0.734, 0.8701, 0.8871], ["Ga", 0.6269, 0.8776, 0.8202], ["Sc", 0.5174, 0.4245, 0.8203], ["Ga", 0.8073, 0.0053, 0.9419], ["Ga", 0.9402, 0.9892, 0.7857], ["O", 0.9093, 0.9737, 0.7459], ["Ga", 0.4795, 0.4876, 0.7586], ["O", 0.2811, 0.9187, 0.8047], ["O", 0.6537, 0.8316, 0.6409], ["O", 0.1454, 0.0584, 0.7728], ["Sc", 0.7489, 0.5404, 0.8744], ["Sc", 0.1276, 0.1374, 0.7316], ["O", 0.4005, 0.4931, 0.7953], ["Ga", 0.0845, 0.6739, 0.8881], ["O", 0.8381, 0.1615, 0.9637], ["O", 0.3466, 0.1471, 0.6432], ["O", 0.0973, 0.5541, 0.7036], ["O", 0.9786, 0.5, 0.9628], ["Ga", 0.2247, 0.5019, 0.9383], ["O", 0.6509, 0.9148, 0.7018], ["O", 0.7924, 0.7154, 0.6956], ["O", 0.588, 0.0263, 0.8084], ["Ga", 0.7733, 0.7016, 0.7986], ["O", 0.3573, 0.8699, 0.6843], ["O", 0.1767, 0.317, 0.6966], ["Sc", 0.4907, 0.3353, 0.937]]}, "structure_after_r2scan": {"lattice_angstrom": [[9.228, 5.328, 0.0], [-9.228, 5.328, 0.0], [0.0, 0.0, 45.35]], "sites_fractional": [["Si", 0.0021, 0.4989, 0.6036], ["Si", 0.1639, 0.8316, 0.6035], ["Si", 0.0007, 0.0007, 0.6027], ["Si", 0.1699, 0.3329, 0.604], ["Si", 0.3326, 0.6673, 0.6025], ["Si", 0.3372, 0.1613, 0.6071], ["Si", 0.4992, 0.4996, 0.6064], ["Si", 0.6656, 0.8328, 0.605], ["Si", 0.5023, 0.9984, 0.6038], ["Si", 0.669, 0.3347, 0.6051], ["Si", 0.8314, 0.6644, 0.6047], ["Si", 0.8358, 0.169, 0.604], ["C", 0.1655, 0.6659, 0.5898], ["C", 0.3341, 0.9973, 0.5909], ["C", 0.1717, 0.1659, 0.591], ["C", 0.3352, 0.5006, 0.5908], ["C", 0.5009, 0.8329, 0.5898], ["C", 0.5003, 0.3326, 0.5924], ["C", 0.6656, 0.6652, 0.5914], ["C", 0.8326, 0.0003, 0.5907], ["C", 0.6677, 0.1677, 0.5909], ["C", 0.8348, 0.5, 0.5906], ["C", 0.9976, 0.8317, 0.5902], ["C", 0.0026, 0.3334, 0.5899], ["Si", 0.1661, 0.6663, 0.5484], ["Si", 0.3334, 0.9997, 0.5491], ["Si", 0.1684, 0.1666, 0.5492], ["Si", 0.334, 0.4999, 0.549], ["Si", 0.5003, 0.8333, 0.5486], ["Si", 0.4997, 0.333, 0.5498], ["Si", 0.6661, 0.6661, 0.5494], ["Si", 0.8327, 1.0, 0.5489], ["Si", 0.6668, 0.167, 0.549], ["Si", 0.8334, 0.5, 0.5489], ["Si", 0.9991, 0.8327, 0.5487], ["Si", 0.0005, 0.3333, 0.5487], ["C", 0.1667, 0.5, 0.535], ["C", 0.3333, 0.8333, 0.535], ["C", 0.1667, 1.0, 0.535], ["C", 0.3333, 0.3333, 0.535], ["C", 0.5, 0.6667, 0.535], ["C", 0.5, 0.1667, 0.535], ["C", 0.6667, 0.5, 0.535], ["C", 0.8333, 0.8333, 0.535], ["C", 0.6667, 1.0, 0.535], ["C", 0.8333, 0.3333, 0.535], ["C", 0.0, 0.6667, 0.535], ["C", 0.0, 0.1667, 0.535], ["Si", 0.1667, 0.5, 0.4932], ["Si", 0.3333, 0.8333, 0.4932], ["Si", 0.1667, 1.0, 0.4932], ["Si", 0.3333, 0.3333, 0.4932], ["Si", 0.5, 0.6667, 0.4932], ["Si", 0.5, 0.1667, 0.4932], ["Si", 0.6667, 0.5, 0.4932], ["Si", 0.8333, 0.8333, 0.4932], ["Si", 0.6667, 1.0, 0.4932], ["Si", 0.8333, 0.3333, 0.4932], ["Si", 0.0, 0.6667, 0.4932], ["Si", 0.0, 0.1667, 0.4932], ["C", 0.1667, 0.6667, 0.4793], ["C", 0.3333, 0.0, 0.4793], ["C", 0.1667, 0.1667, 0.4793], ["C", 0.3333, 0.5, 0.4793], ["C", 0.5, 0.8333, 0.4793], ["C", 0.5, 0.3333, 0.4793], ["C", 0.6667, 0.6667, 0.4793], ["C", 0.8333, 0.0, 0.4793], ["C", 0.6667, 0.1667, 0.4793], ["C", 0.8333, 0.5, 0.4793], ["C", 0.0, 0.8333, 0.4793], ["C", 0.0, 0.3333, 0.4793], ["Si", 0.1667, 0.6667, 0.4377], ["Si", 0.3333, 0.0, 0.4377], ["Si", 0.1667, 0.1667, 0.4377], ["Si", 0.3333, 0.5, 0.4377], ["Si", 0.5, 0.8333, 0.4377], ["Si", 0.5, 0.3333, 0.4377], ["Si", 0.6667, 0.6667, 0.4377], ["Si", 0.8333, 0.0, 0.4377], ["Si", 0.6667, 0.1667, 0.4377], ["Si", 0.8333, 0.5, 0.4377], ["Si", 0.0, 0.8333, 0.4377], ["Si", 0.0, 0.3333, 0.4377], ["C", 1.0, 0.5, 0.424], ["C", 0.1667, 0.8333, 0.424], ["C", 0.0, 0.0, 0.424], ["C", 0.1667, 0.3333, 0.424], ["C", 0.3333, 0.6667, 0.424], ["C", 0.3333, 0.1667, 0.424], ["C", 0.5, 0.5, 0.424], ["C", 0.6667, 0.8333, 0.424], ["C", 0.5, 1.0, 0.424], ["C", 0.6667, 0.3333, 0.424], ["C", 0.8333, 0.6667, 0.424], ["C", 0.8333, 0.1667, 0.424], ["Si", 1.0, 0.5, 0.3822], ["Si", 0.1667, 0.8333, 0.3822], ["Si", 0.0, 0.0, 0.3822], ["Si", 0.1667, 0.3333, 0.3822], ["Si", 0.3333, 0.6667, 0.3822], ["Si", 0.3333, 0.1667, 0.3822], ["Si", 0.5, 0.5, 0.3822], ["Si", 0.6667, 0.8333, 0.3822], ["Si", 0.5, 1.0, 0.3822], ["Si", 0.6667, 0.3333, 0.3822], ["Si", 0.8333, 0.6667, 0.3822], ["Si", 0.8333, 0.1667, 0.3822], ["C", 0.1667, 0.6667, 0.3683], ["C", 0.3333, 0.0, 0.3683], ["C", 0.1667, 0.1667, 0.3683], ["C", 0.3333, 0.5, 0.3683], ["C", 0.5, 0.8333, 0.3683], ["C", 0.5, 0.3333, 0.3683], ["C", 0.6667, 0.6667, 0.3683], ["C", 0.8333, 0.0, 0.3683], ["C", 0.6667, 0.1667, 0.3683], ["C", 0.8333, 0.5, 0.3683], ["C", 0.0, 0.8333, 0.3683], ["C", 0.0, 0.3333, 0.3683], ["H", 0.1667, 0.6667, 0.3447], ["H", 0.3333, 0.0, 0.3447], ["H", 0.1667, 0.1667, 0.3447], ["H", 0.3333, 0.5, 0.3447], ["H", 0.5, 0.8333, 0.3447], ["H", 0.5, 0.3333, 0.3447], ["H", 0.6667, 0.6667, 0.3447], ["H", 0.8333, 0.0, 0.3447], ["H", 0.6667, 0.1667, 0.3447], ["H", 0.8333, 0.5, 0.3447], ["H", 0.0, 0.8333, 0.3447], ["H", 0.0, 0.3333, 0.3447], ["Si", 0.9936, 0.4973, 0.9987], ["Si", 0.1613, 0.8305, 0.9998], ["Si", 0.9993, 0.9987, 0.0004], ["Si", 0.165, 0.3359, 0.9985], ["Si", 0.3311, 0.6647, 0.001], ["Si", 0.3357, 0.1705, 0.9983], ["Si", 0.4988, 0.4984, 0.9984], ["Si", 0.6698, 0.8359, 0.9988], ["Si", 0.4996, 0.0009, 0.0066], ["Si", 0.6643, 0.3363, 0.0005], ["Si", 0.8309, 0.6663, 0.0007], ["Si", 0.8372, 0.1656, 0.9989], ["C", 0.164, 0.6653, 0.0132], ["C", 0.3306, 0.9991, 0.0129], ["C", 0.167, 0.1683, 0.0124], ["C", 0.3333, 0.5003, 0.0134], ["C", 0.4996, 0.8331, 0.0134], ["C", 0.4986, 0.3335, 0.0144], ["C", 0.6644, 0.6669, 0.013], ["C", 0.8338, 0.0, 0.0144], ["C", 0.668, 0.168, 0.0129], ["C", 0.8315, 0.5003, 0.0143], ["C", 0.999, 0.8325, 0.0143], ["C", 0.9988, 0.3343, 0.0133], ["Si", 0.1651, 0.6655, 0.0552], ["Si", 0.3324, 0.9999, 0.0559], ["Si", 0.1669, 0.1678, 0.0546], ["Si", 0.333, 0.4994, 0.0551], ["Si", 0.5002, 0.8328, 0.0561], ["Si", 0.4996, 0.334, 0.0553], ["Si", 0.6663, 0.6665, 0.0549], ["Si", 0.8339, 0.0, 0.0554], ["Si", 0.6675, 0.1673, 0.0559], ["Si", 0.833, 0.5003, 0.0555], ["Si", 0.9995, 0.8327, 0.0556], ["Si", 0.0001, 0.3334, 0.0549], ["C", 0.1667, 0.5, 0.0693], ["C", 0.3333, 0.8333, 0.0693], ["C", 0.1667, 1.0, 0.0693], ["C", 0.3333, 0.3333, 0.0693], ["C", 0.5, 0.6667, 0.0693], ["C", 0.5, 0.1667, 0.0693], ["C", 0.6667, 0.5, 0.0693], ["C", 0.8333, 0.8333, 0.0693], ["C", 0.6667, 1.0, 0.0693], ["C", 0.8333, 0.3333, 0.0693], ["C", 0.0, 0.6667, 0.0693], ["C", 0.0, 0.1667, 0.0693], ["Si", 0.1667, 0.5, 0.111], ["Si", 0.3333, 0.8333, 0.111], ["Si", 0.1667, 1.0, 0.111], ["Si", 0.3333, 0.3333, 0.111], ["Si", 0.5, 0.6667, 0.111], ["Si", 0.5, 0.1667, 0.111], ["Si", 0.6667, 0.5, 0.111], ["Si", 0.8333, 0.8333, 0.111], ["Si", 0.6667, 1.0, 0.111], ["Si", 0.8333, 0.3333, 0.111], ["Si", 0.0, 0.6667, 0.111], ["Si", 0.0, 0.1667, 0.111], ["C", 0.1667, 0.6667, 0.1249], ["C", 0.3333, 0.0, 0.1249], ["C", 0.1667, 0.1667, 0.1249], ["C", 0.3333, 0.5, 0.1249], ["C", 0.5, 0.8333, 0.1249], ["C", 0.5, 0.3333, 0.1249], ["C", 0.6667, 0.6667, 0.1249], ["C", 0.8333, 0.0, 0.1249], ["C", 0.6667, 0.1667, 0.1249], ["C", 0.8333, 0.5, 0.1249], ["C", 0.0, 0.8333, 0.1249], ["C", 0.0, 0.3333, 0.1249], ["Si", 0.1667, 0.6667, 0.1666], ["Si", 0.3333, 0.0, 0.1666], ["Si", 0.1667, 0.1667, 0.1666], ["Si", 0.3333, 0.5, 0.1666], ["Si", 0.5, 0.8333, 0.1666], ["Si", 0.5, 0.3333, 0.1666], ["Si", 0.6667, 0.6667, 0.1666], ["Si", 0.8333, 0.0, 0.1666], ["Si", 0.6667, 0.1667, 0.1666], ["Si", 0.8333, 0.5, 0.1666], ["Si", 0.0, 0.8333, 0.1666], ["Si", 0.0, 0.3333, 0.1666], ["C", 1.0, 0.5, 0.1803], ["C", 0.1667, 0.8333, 0.1803], ["C", 0.0, 0.0, 0.1803], ["C", 0.1667, 0.3333, 0.1803], ["C", 0.3333, 0.6667, 0.1803], ["C", 0.3333, 0.1667, 0.1803], ["C", 0.5, 0.5, 0.1803], ["C", 0.6667, 0.8333, 0.1803], ["C", 0.5, 1.0, 0.1803], ["C", 0.6667, 0.3333, 0.1803], ["C", 0.8333, 0.6667, 0.1803], ["C", 0.8333, 0.1667, 0.1803], ["Si", 1.0, 0.5, 0.2221], ["Si", 0.1667, 0.8333, 0.2221], ["Si", 0.0, 0.0, 0.2221], ["Si", 0.1667, 0.3333, 0.2221], ["Si", 0.3333, 0.6667, 0.2221], ["Si", 0.3333, 0.1667, 0.2221], ["Si", 0.5, 0.5, 0.2221], ["Si", 0.6667, 0.8333, 0.2221], ["Si", 0.5, 1.0, 0.2221], ["Si", 0.6667, 0.3333, 0.2221], ["Si", 0.8333, 0.6667, 0.2221], ["Si", 0.8333, 0.1667, 0.2221], ["C", 0.1667, 0.6667, 0.236], ["C", 0.3333, 0.0, 0.236], ["C", 0.1667, 0.1667, 0.236], ["C", 0.3333, 0.5, 0.236], ["C", 0.5, 0.8333, 0.236], ["C", 0.5, 0.3333, 0.236], ["C", 0.6667, 0.6667, 0.236], ["C", 0.8333, 0.0, 0.236], ["C", 0.6667, 0.1667, 0.236], ["C", 0.8333, 0.5, 0.236], ["C", 0.0, 0.8333, 0.236], ["C", 0.0, 0.3333, 0.236], ["H", 0.1667, 0.6667, 0.2596], ["H", 0.3333, 0.0, 0.2596], ["H", 0.1667, 0.1667, 0.2596], ["H", 0.3333, 0.5, 0.2596], ["H", 0.5, 0.8333, 0.2596], ["H", 0.5, 0.3333, 0.2596], ["H", 0.6667, 0.6667, 0.2596], ["H", 0.8333, 0.0, 0.2596], ["H", 0.6667, 0.1667, 0.2596], ["H", 0.8333, 0.5, 0.2596], ["H", 0.0, 0.8333, 0.2596], ["H", 0.0, 0.3333, 0.2596], ["Ga", 0.3634, 0.8658, 0.8394], ["Ga", 0.4828, 0.6006, 0.8866], ["O", 0.5779, 0.6539, 0.7427], ["O", 0.4361, 0.6454, 0.6888], ["Ga", 0.4521, 0.1761, 0.8634], ["Ga", 0.8441, 0.3487, 0.6618], ["O", 0.4704, 0.1292, 0.7617], ["O", 0.7992, 0.3019, 0.799], ["O", 0.5094, 0.0354, 0.8631], ["Ga", 0.0752, 0.3809, 0.7155], ["O", 0.517, 0.7841, 0.8857], ["Ga", 0.8316, 0.5045, 0.9425], ["O", 0.6768, 0.6644, 0.8878], ["O", 0.8679, 0.256, 0.8512], ["O", 0.6935, 0.4298, 0.9128], ["O", 0.4403, 0.747, 0.8272], ["O", 0.0966, 0.1697, 0.8666], ["O", 0.3318, 0.6694, 0.9643], ["Ga", 0.7011, 0.5228, 0.6711], ["O", 0.3305, 0.4561, 0.9087], ["Ga", 0.9489, 0.1414, 0.8436], ["O", 0.9934, 0.5709, 0.806], ["O", 0.9877, 0.9815, 0.9646], ["O", 0.8998, 0.2473, 0.6934], ["O", 0.4426, 0.8622, 0.7427], ["O", 0.9106, 0.4214, 0.7487], ["O", 0.7212, 0.8271, 0.7912], ["O", 0.949, 0.1438, 0.802], ["O", 0.8323, 0.4763, 0.6888], ["Ga", 0.9631, 0.8268, 0.9396], ["O", 0.999, 0.0029, 0.6387], ["O", 0.8295, 0.6638, 0.6414], ["O", 0.0073, 0.4984, 0.6404], ["O", 0.3086, 0.0608, 0.7068], ["O", 0.388, 0.2418, 0.8932], ["Ga", 0.8206, 0.4666, 0.7789], ["O", 0.6674, 0.3482, 0.9647], ["O", 0.6216, 0.4273, 0.7796], ["O", 0.6376, 0.3236, 0.8503], ["O", 0.1594, 0.4585, 0.8378], ["Ga", 0.9869, 0.45, 0.8354], ["O", 0.8893, 0.9149, 0.9152], ["Sc", 0.021, 0.1728, 0.6643], ["Ga", 0.5357, 0.9552, 0.9004], ["O", 0.9821, 0.8614, 0.8093], ["O", 0.5839, 0.1598, 0.6975], ["Ga", 0.83, 0.8761, 0.7152], ["O", 0.147, 0.7712, 0.7482], ["O", 0.6725, 0.8475, 0.9634], ["Sc", 0.962, 0.6135, 0.7226], ["O", 0.7824, 0.9513, 0.85], ["Sc", 0.9897, 0.8431, 0.6667], ["Ga", 0.7198, 0.1097, 0.7101], ["Ga", 0.6946, 0.196, 0.8321], ["O", 0.5093, 0.992, 0.6403], ["O", 0.7208, 0.5914, 0.8315], ["Ga", 0.4755, 0.2322, 0.7204], ["O", 0.3733, 0.3046, 0.7411], ["O", 0.5024, 0.5025, 0.643], ["O", 0.1466, 0.8216, 0.6395], ["O", 0.4245, 0.9562, 0.9296], ["Ga", 0.4942, 0.8057, 0.6607], ["O", 0.4936, 0.4855, 0.9627], ["O", 0.7359, 0.1108, 0.7506], ["Ga", 0.333, 0.0916, 0.7911], ["O", 0.8509, 0.1878, 0.6404], ["O", 0.9476, 0.5339, 0.8672], ["Ga", 0.2786, 0.8747, 0.7198], ["Sc", 0.0894, 0.7691, 0.7891], ["O", 0.8369, 0.6653, 0.9641], ["O", 0.2308, 0.8167, 0.8678], ["O", 0.1963, 0.6266, 0.9168], ["O", 0.6848, 0.3447, 0.6415], ["O", 0.4123, 0.4686, 0.8542], ["Ga", 0.5097, 0.7529, 0.7234], ["Ga", 0.3366, 0.5442, 0.8233], ["O", 0.8721, 0.657, 0.7666], ["Ga", 0.9036, 0.2518, 0.7704], ["Ga", 0.2673, 0.309, 0.878], ["Ga", 0.5541, 0.0177, 0.7679], ["O", 0.3536, 0.1744, 0.9631], ["O", 0.1654, 0.3482, 0.9626], ["Ga", 0.3882, 0.4501, 0.678], ["O", 0.3838, 0.1937, 0.8264], ["O", 0.1736, 0.3295, 0.6398], ["Ga", 0.4191, 0.0555, 0.6682], ["O", 0.1528, 0.8289, 0.9631], ["O", 0.5295, 0.4043, 0.6933], ["Sc", 0.1675, 0.672, 0.6663], ["O", 0.0956, 0.778, 0.6939], ["O", 0.7269, 0.0208, 0.9077], ["O", 0.0047, 0.0185, 0.6942], ["O", 0.3276, 0.6776, 0.6387], ["Ga", 0.2773, 0.7884, 0.9418], ["O", 0.9643, 0.6874, 0.9142], ["O", 0.0639, 0.2761, 0.7481], ["Ga", 0.7427, 0.8673, 0.8876], ["Ga", 0.6415, 0.8745, 0.8203], ["Sc", 0.5358, 0.4149, 0.8197], ["Ga", 0.8181, 0.0035, 0.9425], ["Ga", 0.9793, 0.0018, 0.7859], ["O", 0.937, 0.9741, 0.7469], ["Ga", 0.4946, 0.4779, 0.7587], ["O", 0.2957, 0.9088, 0.8055], ["O", 0.655, 0.8336, 0.6409], ["O", 0.1752, 0.0764, 0.7731], ["Sc", 0.7621, 0.535, 0.8743], ["Sc", 0.1492, 0.1443, 0.7309], ["O", 0.4134, 0.4813, 0.7955], ["Ga", 0.0955, 0.6714, 0.8888], ["O", 0.8424, 0.1599, 0.9636], ["O", 0.3479, 0.1452, 0.6432], ["O", 0.1183, 0.5573, 0.7044], ["O", 0.9806, 0.4976, 0.9628], ["Ga", 0.2389, 0.5016, 0.9387], ["O", 0.6792, 0.916, 0.7045], ["O", 0.8181, 0.716, 0.6973], ["O", 0.6005, 0.0212, 0.8089], ["Ga", 0.7961, 0.7108, 0.7993], ["O", 0.3696, 0.8605, 0.6843], ["O", 0.2009, 0.3213, 0.6957], ["Sc", 0.4942, 0.3315, 0.9375]]}, "definitions": "The barrier for holes is the channel's valence edge less the insulator's, and that for electrons is the insulator's conduction edge less the channel's. By our own rule, the glass's valence edge passes over one filled level for every 20 anions, which in oxides usually puts it 0.2 to 0.7 eV under the highest, and with nitrogen can put it further. Its conduction edge passes over up to as many empty levels that are spread over fewer than ten atoms.", "run_times": ["r²SCAN and HSE06 on the channel's crystal (8 atoms): 8 s on 16 vCPUs (Intel Xeon).", "melt, quench and vibrations of the glass with PET-MAD, 6 runs (125 atoms): 1,047 to 1,181 s each on 4 vCPUs (Intel Xeon).", "r²SCAN relaxation of the glass in the DFT code, 6 runs (125 atoms): 151 to 430 s each on 16 vCPUs (AMD EPYC, Intel Xeon).", "levels of the glass in the DFT code, once with HSE06 and twice with dielectric-dependent PBE0, 6 runs (125 atoms): 502 to 1,189 s each on 16 vCPUs (AMD EPYC, Intel Xeon).", "melt and quench of the insulator on the channel with PET-MAD, 10 runs (290 atoms): 743 to 1,878 s each on 16 vCPUs (AMD EPYC, Intel Xeon).", "r²SCAN relaxation of the stack in the DFT code, 10 runs (386 atoms): 214 to 629 s each on 16 vCPUs (AMD EPYC, Intel Xeon)."]}